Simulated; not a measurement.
{"material": "TaAl₃ on AlGaAs₂(110)", "family": "metallic compounds on III–V and II–VI semiconductors", "design": {"semiconductor": "AlGaAs2", "face": "(110)", "contact": "TaAl3"}, "name": "TaAl₃ on AlGaAs₂(110)", "semiconductor": "AlGaAs2", "semiconductor_face": "(110)", "contact": "TaAl3", "contact_structure": "relaxed from COD 4312726", "contact_space_group": "I4/mmm", "spin": "none, so any magnetic order is left out", "terminating_element": null, "segregated_element": null, "method": "Periodic cells of alternating semiconductor and contact, each with two interfaces and its own orientation of the contact, which takes the strain. The learned potential PET-MAD chose each cell's endings and arrangement. Our DFT code then relaxed all but the semiconductor's middle in r²SCAN (PAW, 480 eV). A barrier joins r²SCAN's Fermi level to the bulk's HSE06 band edges through the electrostatic potential in that middle, with spin–orbit coupling in the valence edge. It and the interface energy are means of the cell's two interfaces. The interface energy is against the bulk semiconductor and the strained contact, whose strain energy is the learned potential's, at the chemical potentials given, and against the pure element for any added atoms. A relaxation has settled once its forces are under 0.12 eV/Å and the next step promises under 0.03 eV, or once they are under 0.35 eV/Å and two steps have gained under 0.03 eV.", "check_against_measurements": {"summary": "This method failed its comparison with measurements on such contacts. Against 47 published barriers of cleanly laid contacts on III–V crystals, nearly all pure metals and two on an antimony-covered face, it was 0.30 eV off (root mean square), and 0.19 eV too low on average. The difference between two contacts on one crystal was 0.22 eV off, which is worse than the 0.17 eV of predicting none, though the difference between two semiconductors under one metal did beat that. These compounds, the ordered alloys and interface energies are unchecked. So these values are this method's, and aren't known to be a real contact's.", "properties": {}}, "notes": ["arsenic's chemical potential is against its layers as r²SCAN relaxed them, which lie much further apart than in grey arsenic", "every interface is clean and at 0 K; the search lets the outer 3 to 4 Å of each crystal mix, which for a reactive metal can take up most or all of the contact, as that may be only 11 Å thick", "the search is short and can miss the lowest arrangement, and the barriers have no image lowering or band bending", "the k-mesh is shifted to leave out the zone's centre, so states at a band's very edge aren't sampled; a negative barrier means that the Fermi level lies in the band, and its size is rough", "VASP supplied the band edges' small steps from the k-mesh to the true extrema, and the spin–orbit shift", "AlGaAs₂ is an ordered crystal, which stands for the alloy with equal parts", "a parent compound's calculated gap is 0.2 to 0.4 eV too narrow, so this crystal's is probably narrower than the real alloy's"], "electron_barrier_eV": 0.66, "hole_barrier_eV": 1.08, "hse06_band_gap_eV": 1.74, "interface_energy_J_per_m2": 1.22, "values_are": "means over the cells", "cells_without_a_result": 0, "barrier_standard_error_eV": 0.08, "barrier_standard_error_is": "from the 0.14 eV by which such a contact's cells usually scatter", "chemical_potentials_against_the_elements_eV": {"Al": -0.25, "Ga": -0.95, "As": -0.47, "Ta": -0.74}, "cells": [{"contact_face": "(001)", "contact_strains_percent": [4.5, -1.3], "area_angstrom2": 91.0, "formula": "Al93As53Ga24Ta18", "electron_barrier_eV": 0.81, "hole_barrier_eV": 0.93, "interface_energy_J_per_m2": 1.26, "rough_electron_barriers_at_the_semiconductors_upper_and_lower_faces_from_the_field_in_its_middle_eV": [0.86, 0.75], "k_mesh": [6, 2, 1], "largest_force_eV_per_angstrom": 0.085, "relaxation_settled": true, "thickest_mixed_layer_angstrom": 0.0, "contact_atoms": 83, "contact_atoms_over_3.6_angstrom_from_the_semiconductors": 56, "structure_from_the_learned_potential": {"lattice_angstrom": [[0.0, 5.667, 0.0], [-16.059, 0.0, 0.0], [-3.145, -2.723, 41.294]], "species": ["Al", "Al", "Al", "Ta", "Al", "Al", "Al", "Ta", "Ta", "Ta", "Ta", "Ta", "Al", "Al", "Al", "Al", "Al", "Al", "Al", "Al", "Al", "Al", "Al", "Al", "As", "As", "Al", "Al", "Al", "Al", "As", "As", "As", "As", "As", "As", "Ga", "Ga", "Ga", "Ga", "Al", "Al", "Al", "Al", "As", "As", "As", "As", "Ga", "As", "Ga", "As", "Ga", "As", "Ga", "As", "Al", "Al", "Al", "Al", "As", "As", "As", "As", "Ga", "As", "Ga", "As", "Ga", "As", "Ga", "As", "Al", "Al", "Al", "Al", "As", "As", "As", "As", "Ga", "As", "Ga", "As", "Ga", "As", "Ga", "As", "Al", "Al", "Al", "Al", "As", "As", "As", "As", "Ga", "As", "Ga", "As", "Ga", "As", "Ga", "As", "As", "As", "As", "As", "Al", "Al", "Al", "Al", "Ga", "Ga", "Ga", "Ga", "As", "As", "As", "As", "As", "As", "As", "Al", "Al", "Al", "Al", "As", "Al", "Al", "Al", "Al", "Al", "Al", "Al", "Al", "Al", "Al", "Al", "As", "Ta", "Ta", "Ta", "Ta", "Al", "Al", "Ta", "Al", "Al", "Al", "Ta", "Al", "Al", "Al", "Al", "Al", "Al", "Al", "Al", "Al", "Al", "Al", "Al", "Al", "Ta", "Ta", "Ta", "Ta", "Ta", "Ta", "Al", "Al", "Al", "Al", "Al", "Al", "Al", "Al", "Al", "Al", "Al", "Al", "Al", "Al", "Al", "Al", "Al", "Al"], "cartesian_positions_angstrom": [[-4.012, 0.382, -16.437], [-9.36, 0.441, -16.424], [-14.721, 0.441, -16.418], [-4.012, 3.228, -16.43], [-6.688, 3.198, -16.416], [-1.335, 3.197, -16.413], [-12.041, 3.242, -16.409], [-12.039, 0.409, -16.401], [-9.354, 3.267, -16.392], [-14.727, 3.265, -16.388], [-1.338, 0.368, -16.383], [-6.684, 0.369, -16.387], [-2.696, 4.575, -14.43], [-5.325, 4.575, -14.43], [-5.335, 1.752, -14.398], [-2.686, 1.751, -14.399], [-13.368, 4.68, -14.417], [-10.712, 4.679, -14.418], [-10.666, 1.764, -14.37], [-13.41, 1.766, -14.367], [-8.044, 4.73, -14.374], [-16.036, 4.73, -14.369], [-8.009, 1.86, -14.338], [-0.01, 1.864, -14.334], [-12.039, 4.303, -12.152], [-4.008, 4.293, -12.154], [-1.926, 2.716, -12.112], [-6.093, 2.719, -12.111], [-14.046, 2.685, -12.042], [-10.026, 2.685, -12.046], [-16.022, 4.203, -11.958], [-8.052, 4.208, -11.96], [-2.009, 1.413, -10.044], [-6.011, 1.414, -10.044], [-10.045, 1.41, -9.988], [-14.032, 1.407, -9.986], [-4.011, 5.684, -10.082], [-12.039, 5.681, -10.067], [-16.048, 5.693, -10.002], [-8.033, 5.694, -10.002], [-2.015, 2.833, -8.027], [-6.011, 2.833, -8.026], [-10.039, 2.848, -8.001], [-14.046, 2.848, -8.001], [-4.013, 4.25, -8.068], [-12.042, 4.246, -8.059], [-0.005, 4.236, -8.029], [-8.021, 4.237, -8.029], [-12.044, 0.0, -6.022], [-14.051, 1.422, -6.022], [-8.029, 0.0, -6.022], [-10.037, 1.422, -6.022], [-4.015, 0.0, -6.022], [-6.022, 1.422, -6.022], [0.0, 0.0, -6.022], [-2.007, 1.422, -6.022], [-14.051, 2.833, -4.015], [-10.037, 2.833, -4.015], [-6.022, 2.833, -4.015], [-2.007, 2.833, -4.015], [-12.044, 4.245, -4.015], [-8.029, 4.245, -4.015], [-4.015, 4.245, -4.015], [0.0, 4.245, -4.015], [-12.044, 0.0, -2.007], [-14.051, 1.422, -2.007], [-8.029, 0.0, -2.007], [-10.037, 1.422, -2.007], [-4.015, 0.0, -2.007], [-6.022, 1.422, -2.007], [0.0, 0.0, -2.007], [-2.007, 1.422, -2.007], [-14.051, 2.833, 0.0], [-10.037, 2.833, 0.0], [-6.022, 2.833, 0.0], [-2.007, 2.833, 0.0], [-12.044, 4.245, 0.0], [-8.029, 4.245, 0.0], [-4.015, 4.245, 0.0], [0.0, 4.245, 0.0], [-12.044, 0.0, 2.007], [-14.051, 1.422, 2.007], [-8.029, 0.0, 2.007], [-10.037, 1.422, 2.007], [-4.015, 0.0, 2.007], [-6.022, 1.422, 2.007], [0.0, 0.0, 2.007], [-2.007, 1.422, 2.007], [-14.051, 2.833, 4.015], [-10.037, 2.833, 4.015], [-6.022, 2.833, 4.015], [-2.007, 2.833, 4.015], [-12.044, 4.245, 4.015], [-8.029, 4.245, 4.015], [-4.015, 4.245, 4.015], [0.0, 4.245, 4.015], [-12.044, 0.0, 6.022], [-14.051, 1.422, 6.022], [-8.029, 0.0, 6.022], [-10.037, 1.422, 6.022], [-4.015, 0.0, 6.022], [-6.022, 1.422, 6.022], [0.0, 0.0, 6.022], [-2.007, 1.422, 6.022], [-16.055, 4.229, 8.02], [-4.029, 4.239, 8.038], [-8.025, 4.246, 8.048], [-12.051, 4.253, 8.061], [-14.047, 2.842, 8.001], [-10.041, 2.856, 8.01], [-2.019, 2.843, 8.017], [-6.026, 2.811, 8.047], [-16.057, 5.677, 9.996], [-8.055, 5.7, 10.045], [-3.996, 5.661, 10.053], [-12.054, 5.702, 10.062], [-1.99, 1.382, 9.991], [-10.068, 1.425, 10.006], [-14.058, 1.425, 9.999], [-6.016, 1.409, 10.084], [-3.865, 4.17, 12.004], [-0.028, 4.253, 12.0], [-8.149, 4.211, 12.009], [-14.087, 2.776, 12.023], [-1.926, 2.664, 12.049], [-6.041, 2.87, 12.074], [-10.112, 2.697, 12.071], [-12.103, 4.334, 12.139], [-3.262, 4.814, 14.356], [-8.446, 4.824, 14.402], [-0.442, 4.802, 14.392], [-0.499, 1.932, 14.367], [-5.788, 1.81, 14.4], [-13.866, 1.822, 14.373], [-8.486, 1.947, 14.418], [-3.138, 1.944, 14.412], [-13.819, 4.721, 14.418], [-11.115, 1.899, 14.406], [-11.127, 4.805, 14.448], [-5.836, 4.795, 14.603], [-1.826, 0.466, 16.408], [-9.795, 3.38, 16.431], [-15.19, 3.355, 16.409], [-12.498, 0.494, 16.416], [-1.812, 3.314, 16.416], [-12.494, 3.33, 16.426], [-4.477, 3.339, 16.473], [-15.193, 0.521, 16.426], [-9.826, 0.555, 16.476], [-7.145, 3.354, 16.517], [-7.176, 0.547, 16.508], [-4.488, 0.522, 16.552], [-5.814, 1.94, 18.605], [-3.131, 4.745, 18.575], [-11.17, 1.937, 18.564], [-8.494, 4.779, 18.589], [-0.464, 1.921, 18.547], [-13.844, 4.762, 18.552], [-5.816, 4.768, 18.607], [-3.13, 1.929, 18.586], [-11.17, 4.761, 18.564], [-8.496, 1.941, 18.6], [-0.464, 4.756, 18.548], [-13.845, 1.929, 18.551], [-9.838, 0.513, 20.671], [-7.155, 3.351, 20.685], [-15.185, 0.512, 20.655], [-12.51, 3.345, 20.66], [-4.474, 0.508, 20.682], [-1.796, 3.343, 20.669], [-7.156, 0.516, 20.683], [-4.473, 3.343, 20.683], [-12.512, 0.514, 20.662], [-9.836, 3.348, 20.674], [-1.798, 0.509, 20.668], [-15.184, 3.347, 20.656], [-8.496, 1.926, 22.763], [-5.811, 4.753, 22.763], [-13.846, 1.936, 22.76], [-11.171, 4.763, 22.764], [-3.136, 1.925, 22.772], [-0.46, 4.773, 22.761], [-8.497, 4.752, 22.76], [-5.812, 1.923, 22.766], [-13.845, 4.773, 22.758], [-11.171, 1.927, 22.766], [-3.136, 4.76, 22.771], [-0.46, 1.934, 22.763]]}, "structure_relaxed_in_r2scan": {"lattice_angstrom": [[0.0, 5.667, 0.0], [-16.059, 0.0, 0.0], [-3.147, -2.73, 41.329]], "species": ["Al", "Al", "Al", "Ta", "Al", "Al", "Al", "Ta", "Ta", "Ta", "Ta", "Ta", "Al", "Al", "Al", "Al", "Al", "Al", "Al", "Al", "Al", "Al", "Al", "Al", "As", "As", "Al", "Al", "Al", "Al", "As", "As", "As", "As", "As", "As", "Ga", "Ga", "Ga", "Ga", "Al", "Al", "Al", "Al", "As", "As", "As", "As", "Ga", "As", "Ga", "As", "Ga", "As", "Ga", "As", "Al", "Al", "Al", "Al", "As", "As", "As", "As", "Ga", "As", "Ga", "As", "Ga", "As", "Ga", "As", "Al", "Al", "Al", "Al", "As", "As", "As", "As", "Ga", "As", "Ga", "As", "Ga", "As", "Ga", "As", "Al", "Al", "Al", "Al", "As", "As", "As", "As", "Ga", "As", "Ga", "As", "Ga", "As", "Ga", "As", "As", "As", "As", "As", "Al", "Al", "Al", "Al", "Ga", "Ga", "Ga", "Ga", "As", "As", "As", "As", "As", "As", "As", "Al", "Al", "Al", "Al", "As", "Al", "Al", "Al", "Al", "Al", "Al", "Al", "Al", "Al", "Al", "Al", "As", "Ta", "Ta", "Ta", "Ta", "Al", "Al", "Ta", "Al", "Al", "Al", "Ta", "Al", "Al", "Al", "Al", "Al", "Al", "Al", "Al", "Al", "Al", "Al", "Al", "Al", "Ta", "Ta", "Ta", "Ta", "Ta", "Ta", "Al", "Al", "Al", "Al", "Al", "Al", "Al", "Al", "Al", "Al", "Al", "Al", "Al", "Al", "Al", "Al", "Al", "Al"], "cartesian_positions_angstrom": [[-4.013, 0.375, -16.455], [-9.366, 0.454, -16.415], [-14.717, 0.456, -16.412], [-4.012, 3.216, -16.432], [-6.688, 3.192, -16.4], [-1.336, 3.193, -16.394], [-12.041, 3.263, -16.366], [-12.042, 0.44, -16.409], [-9.346, 3.277, -16.4], [-14.737, 3.282, -16.396], [-1.342, 0.366, -16.416], [-6.683, 0.366, -16.417], [-2.694, 4.589, -14.422], [-5.333, 4.588, -14.423], [-5.333, 1.736, -14.413], [-2.692, 1.736, -14.413], [-13.37, 4.693, -14.4], [-10.711, 4.692, -14.401], [-10.667, 1.793, -14.375], [-13.415, 1.794, -14.374], [-8.06, 4.768, -14.354], [-16.024, 4.774, -14.351], [-8.007, 1.854, -14.383], [-0.018, 1.856, -14.379], [-12.041, 4.402, -12.117], [-4.013, 4.277, -12.136], [-1.956, 2.701, -12.109], [-6.067, 2.698, -12.108], [-13.977, 2.713, -12.049], [-10.105, 2.713, -12.049], [-16.025, 4.14, -11.955], [-8.057, 4.14, -11.955], [-2.011, 1.391, -10.041], [-6.014, 1.391, -10.04], [-10.038, 1.428, -9.986], [-14.046, 1.428, -9.985], [-4.013, 5.662, -10.066], [-12.042, 5.72, -10.027], [-16.043, 5.674, -10.021], [-8.041, 5.673, -10.021], [-2.009, 2.826, -8.037], [-6.018, 2.826, -8.037], [-10.033, 2.854, -8.006], [-14.052, 2.854, -8.006], [-4.013, 4.238, -8.052], [-12.043, 4.253, -8.04], [-0.006, 4.248, -8.022], [-8.021, 4.247, -8.022], [-12.044, 0.0, -6.022], [-14.051, 1.422, -6.022], [-8.029, 0.0, -6.022], [-10.037, 1.422, -6.022], [-4.015, 0.0, -6.022], [-6.022, 1.422, -6.022], [0.0, 0.0, -6.022], [-2.007, 1.422, -6.022], [-14.051, 2.833, -4.015], [-10.037, 2.833, -4.015], [-6.022, 2.833, -4.015], [-2.007, 2.833, -4.015], [-12.044, 4.245, -4.015], [-8.029, 4.245, -4.015], [-4.015, 4.245, -4.015], [0.0, 4.245, -4.015], [-12.044, 0.0, -2.007], [-14.051, 1.422, -2.007], [-8.029, 0.0, -2.007], [-10.037, 1.422, -2.007], [-4.015, 0.0, -2.007], [-6.022, 1.422, -2.007], [0.0, 0.0, -2.007], [-2.007, 1.422, -2.007], [-14.051, 2.833, 0.0], [-10.037, 2.833, 0.0], [-6.022, 2.833, 0.0], [-2.007, 2.833, 0.0], [-12.044, 4.245, 0.0], [-8.029, 4.245, 0.0], [-4.015, 4.245, 0.0], [0.0, 4.245, 0.0], [-12.044, 0.0, 2.007], [-14.051, 1.422, 2.007], [-8.029, 0.0, 2.007], [-10.037, 1.422, 2.007], [-4.015, 0.0, 2.007], [-6.022, 1.422, 2.007], [0.0, 0.0, 2.007], [-2.007, 1.422, 2.007], [-14.051, 2.833, 4.015], [-10.037, 2.833, 4.015], [-6.022, 2.833, 4.015], [-2.007, 2.833, 4.015], [-12.044, 4.245, 4.015], [-8.029, 4.245, 4.015], [-4.015, 4.245, 4.015], [0.0, 4.245, 4.015], [-12.044, 0.0, 6.022], [-14.051, 1.422, 6.022], [-8.029, 0.0, 6.022], [-10.037, 1.422, 6.022], [-4.015, 0.0, 6.022], [-6.022, 1.422, 6.022], [0.0, 0.0, 6.022], [-2.007, 1.422, 6.022], [-16.049, 4.237, 8.009], [-4.023, 4.238, 8.03], [-8.017, 4.26, 8.041], [-12.045, 4.261, 8.04], [-14.043, 2.849, 8.003], [-10.031, 2.868, 8.009], [-2.007, 2.843, 8.023], [-6.024, 2.812, 8.052], [-16.042, 5.666, 9.994], [-8.057, 5.697, 10.049], [-3.979, 5.66, 10.038], [-12.036, 5.732, 10.024], [-1.975, 1.376, 9.983], [-10.048, 1.452, 9.998], [-14.052, 1.438, 9.994], [-6.007, 1.403, 10.078], [-3.844, 4.176, 11.984], [0.026, 4.219, 11.985], [-8.123, 4.197, 12.015], [-14.004, 2.776, 12.031], [-1.901, 2.676, 12.034], [-5.997, 2.869, 12.066], [-10.138, 2.734, 12.067], [-12.085, 4.397, 12.101], [-3.242, 4.81, 14.36], [-8.499, 4.856, 14.394], [-0.442, 4.806, 14.373], [-0.511, 1.904, 14.387], [-5.792, 1.79, 14.379], [-13.882, 1.838, 14.386], [-8.512, 1.958, 14.438], [-3.144, 1.929, 14.41], [-13.817, 4.716, 14.421], [-11.129, 1.909, 14.403], [-11.134, 4.829, 14.43], [-5.832, 4.766, 14.591], [-1.841, 0.456, 16.423], [-9.798, 3.382, 16.444], [-15.186, 3.338, 16.411], [-12.526, 0.521, 16.435], [-1.803, 3.3, 16.372], [-12.491, 3.346, 16.389], [-4.46, 3.325, 16.458], [-15.207, 0.507, 16.426], [-9.849, 0.563, 16.444], [-7.154, 3.351, 16.505], [-7.189, 0.551, 16.48], [-4.49, 0.515, 16.559], [-5.824, 1.94, 18.592], [-3.135, 4.737, 18.579], [-11.176, 1.937, 18.562], [-8.506, 4.781, 18.586], [-0.473, 1.915, 18.549], [-13.852, 4.762, 18.556], [-5.822, 4.767, 18.597], [-3.133, 1.926, 18.588], [-11.18, 4.759, 18.563], [-8.508, 1.937, 18.598], [-0.472, 4.75, 18.55], [-13.852, 1.925, 18.556], [-9.844, 0.509, 20.684], [-7.156, 3.353, 20.689], [-15.192, 0.511, 20.674], [-12.514, 3.338, 20.673], [-4.483, 0.509, 20.685], [-1.801, 3.343, 20.681], [-7.165, 0.516, 20.693], [-4.476, 3.342, 20.691], [-12.518, 0.509, 20.677], [-9.839, 3.342, 20.682], [-1.804, 0.508, 20.682], [-15.187, 3.344, 20.672], [-8.502, 1.918, 22.783], [-5.813, 4.753, 22.787], [-13.852, 1.938, 22.797], [-11.177, 4.755, 22.793], [-3.141, 1.922, 22.798], [-0.468, 4.778, 22.797], [-8.506, 4.753, 22.787], [-5.818, 1.917, 22.787], [-13.85, 4.774, 22.796], [-11.175, 1.921, 22.793], [-3.142, 4.758, 22.799], [-0.466, 1.94, 22.795]]}}, {"contact_face": "(001)", "contact_strains_percent": [4.7, -1.5], "area_angstrom2": 91.0, "formula": "Al94As52Ga24Ta18", "electron_barrier_eV": 0.55, "hole_barrier_eV": 1.19, "interface_energy_J_per_m2": 1.38, "k_mesh": [4, 2, 1], "largest_force_eV_per_angstrom": 0.062, "relaxation_settled": true, "thickest_mixed_layer_angstrom": 0.0, "contact_atoms": 84, "contact_atoms_over_3.6_angstrom_from_the_semiconductors": 60, "structure_from_the_learned_potential": {"lattice_angstrom": [[8.029, 0.0, 0.0], [0.0, 11.333, 0.0], [-4.028, -1.916, 41.256]], "species": ["Al", "Al", "Al", "Al", "Al", "Al", "Ta", "Ta", "Ta", "Ta", "Ta", "Ta", "Al", "Al", "Al", "Al", "Al", "Al", "Al", "Al", "Al", "Al", "Al", "Al", "Al", "Al", "As", "As", "Al", "Al", "As", "As", "As", "As", "As", "As", "Ga", "Ga", "Ga", "Ga", "Al", "Al", "Al", "Al", "As", "As", "As", "As", "Ga", "As", "Ga", "As", "Ga", "As", "Ga", "As", "Al", "Al", "Al", "Al", "As", "As", "As", "As", "Ga", "As", "Ga", "As", "Ga", "As", "Ga", "As", "Al", "Al", "Al", "Al", "As", "As", "As", "As", "Ga", "As", "Ga", "As", "Ga", "As", "Ga", "As", "Al", "Al", "Al", "Al", "As", "As", "As", "As", "Ga", "As", "Ga", "As", "Ga", "As", "Ga", "As", "As", "As", "As", "As", "Al", "Al", "Al", "Al", "Ga", "Ga", "Ga", "Ga", "As", "As", "As", "As", "As", "As", "Al", "Al", "As", "As", "Al", "Al", "Al", "Al", "Al", "Al", "Al", "Al", "Al", "Al", "Al", "Al", "Al", "Al", "Ta", "Ta", "Ta", "Ta", "Ta", "Ta", "Al", "Al", "Al", "Al", "Al", "Al", "Al", "Al", "Al", "Al", "Al", "Al", "Al", "Al", "Al", "Al", "Al", "Al", "Ta", "Ta", "Ta", "Ta", "Ta", "Ta", "Al", "Al", "Al", "Al", "Al", "Al", "Al", "Al", "Al", "Al", "Al", "Al", "Al", "Al", "Al", "Al", "Al", "Al"], "cartesian_positions_angstrom": [[3.012, 1.441, -16.442], [7.027, 1.441, -16.442], [2.943, 5.23, -16.407], [6.958, 5.23, -16.407], [2.966, 8.992, -16.402], [6.98, 8.992, -16.402], [0.893, 7.096, -16.403], [4.908, 7.096, -16.403], [0.971, 3.343, -16.397], [4.986, 3.343, -16.397], [5.035, 10.903, -16.351], [1.021, 10.903, -16.351], [7.037, 3.273, -14.457], [3.022, 3.273, -14.457], [4.988, 8.974, -14.453], [0.974, 8.974, -14.453], [6.872, 7.108, -14.321], [2.857, 7.108, -14.321], [0.961, 5.199, -14.337], [4.976, 5.199, -14.337], [1.056, 1.472, -14.309], [5.071, 1.472, -14.309], [7.096, 10.93, -14.311], [3.082, 10.93, -14.311], [2.149, 8.421, -12.082], [6.164, 8.421, -12.082], [8.038, 4.267, -12.107], [4.023, 4.267, -12.107], [1.913, 2.679, -12.054], [5.927, 2.679, -12.054], [8.035, 9.986, -12.072], [4.02, 9.986, -12.072], [5.953, 7.082, -10.052], [1.938, 7.082, -10.052], [2.086, 1.407, -10.0], [6.101, 1.407, -10.0], [7.958, 5.68, -10.054], [3.943, 5.68, -10.054], [4.093, 11.34, -10.01], [0.079, 11.34, -10.01], [6.018, 8.491, -8.022], [2.004, 8.491, -8.023], [2.015, 2.848, -8.007], [6.03, 2.848, -8.007], [4.015, 4.25, -8.055], [8.03, 4.25, -8.055], [4.019, 9.893, -8.036], [8.033, 9.893, -8.036], [8.029, 0.0, -6.022], [6.022, 7.089, -6.022], [8.029, 5.667, -6.022], [6.022, 1.422, -6.022], [4.015, 0.0, -6.022], [2.007, 7.089, -6.022], [4.015, 5.667, -6.022], [2.007, 1.422, -6.022], [6.022, 8.5, -4.015], [6.022, 2.833, -4.015], [2.007, 8.5, -4.015], [2.007, 2.833, -4.015], [8.029, 9.911, -4.015], [8.029, 4.245, -4.015], [4.015, 9.911, -4.015], [4.015, 4.245, -4.015], [8.029, 0.0, -2.007], [6.022, 7.089, -2.007], [8.029, 5.667, -2.007], [6.022, 1.422, -2.007], [4.015, 0.0, -2.007], [2.007, 7.089, -2.007], [4.015, 5.667, -2.007], [2.007, 1.422, -2.007], [6.022, 8.5, 0.0], [6.022, 2.833, 0.0], [2.007, 8.5, 0.0], [2.007, 2.833, 0.0], [8.029, 9.911, 0.0], [8.029, 4.245, 0.0], [4.015, 9.911, 0.0], [4.015, 4.245, 0.0], [8.029, 0.0, 2.007], [6.022, 7.089, 2.007], [8.029, 5.667, 2.007], [6.022, 1.422, 2.007], [4.015, 0.0, 2.007], [2.007, 7.089, 2.007], [4.015, 5.667, 2.007], [2.007, 1.422, 2.007], [6.022, 8.5, 4.015], [6.022, 2.833, 4.015], [2.007, 8.5, 4.015], [2.007, 2.833, 4.015], [8.029, 9.911, 4.015], [8.029, 4.245, 4.015], [4.015, 9.911, 4.015], [4.015, 4.245, 4.015], [8.029, 0.0, 6.022], [6.022, 7.089, 6.022], [8.029, 5.667, 6.022], [6.022, 1.422, 6.022], [4.015, 0.0, 6.022], [2.007, 7.089, 6.022], [4.015, 5.667, 6.022], [2.007, 1.422, 6.022], [4.013, 4.223, 8.034], [8.028, 4.223, 8.034], [8.024, 9.914, 8.052], [4.01, 9.914, 8.052], [6.024, 8.514, 8.006], [2.009, 8.514, 8.006], [1.999, 2.822, 8.024], [6.014, 2.822, 8.024], [0.066, 5.671, 10.008], [4.081, 5.671, 10.008], [7.954, 11.34, 10.053], [3.939, 11.34, 10.053], [6.09, 7.071, 9.999], [2.075, 7.071, 9.999], [1.933, 1.407, 10.052], [5.948, 1.407, 10.052], [-0.008, 4.315, 12.068], [4.006, 4.315, 12.068], [5.912, 8.337, 12.054], [1.897, 8.337, 12.054], [4.007, 9.926, 12.109], [8.022, 9.927, 12.109], [6.151, 2.75, 12.079], [2.137, 2.75, 12.079], [7.081, 5.24, 14.302], [3.067, 5.24, 14.302], [1.043, 7.116, 14.302], [5.058, 7.116, 14.302], [0.958, 10.843, 14.334], [4.972, 10.843, 14.334], [2.846, 1.414, 14.313], [6.861, 1.414, 14.313], [0.957, 3.275, 14.444], [4.972, 3.275, 14.444], [7.025, 8.914, 14.449], [3.01, 8.914, 14.449], [1.011, 5.211, 16.343], [5.026, 5.211, 16.343], [0.964, 8.984, 16.39], [4.979, 8.984, 16.39], [0.887, 1.405, 16.397], [4.901, 1.405, 16.397], [6.971, 3.301, 16.395], [2.956, 3.301, 16.395], [6.952, 10.869, 16.405], [2.938, 10.869, 16.405], [3.004, 7.082, 16.436], [7.018, 7.082, 16.436], [4.96, 10.862, 18.523], [4.985, 7.086, 18.52], [4.967, 3.31, 18.505], [0.945, 10.862, 18.523], [0.97, 7.086, 18.52], [0.952, 3.31, 18.505], [6.963, 1.422, 18.525], [6.984, 8.98, 18.539], [6.993, 5.194, 18.516], [2.948, 1.422, 18.525], [2.97, 8.98, 18.539], [2.978, 5.194, 18.516], [2.959, 3.315, 20.619], [2.964, 10.864, 20.63], [2.967, 7.086, 20.626], [6.974, 3.315, 20.619], [6.979, 10.864, 20.63], [6.982, 7.086, 20.626], [4.969, 1.424, 20.62], [4.975, 8.972, 20.636], [4.971, 5.199, 20.625], [0.954, 1.424, 20.62], [0.961, 8.972, 20.636], [0.956, 5.199, 20.625], [2.964, 1.425, 22.71], [2.976, 8.967, 22.731], [2.945, 5.196, 22.721], [6.978, 1.425, 22.71], [6.991, 8.967, 22.731], [6.959, 5.196, 22.721], [4.956, 3.31, 22.726], [4.983, 10.865, 22.728], [4.967, 7.083, 22.742], [0.941, 3.31, 22.726], [0.968, 10.865, 22.728], [0.952, 7.083, 22.742]]}, "structure_relaxed_in_r2scan": {"lattice_angstrom": [[8.029, 0.0, 0.0], [0.0, 11.333, 0.0], [-3.973, -1.936, 41.345]], "species": ["Al", "Al", "Al", "Al", "Al", "Al", "Ta", "Ta", "Ta", "Ta", "Ta", "Ta", "Al", "Al", "Al", "Al", "Al", "Al", "Al", "Al", "Al", "Al", "Al", "Al", "Al", "Al", "As", "As", "Al", "Al", "As", "As", "As", "As", "As", "As", "Ga", "Ga", "Ga", "Ga", "Al", "Al", "Al", "Al", "As", "As", "As", "As", "Ga", "As", "Ga", "As", "Ga", "As", "Ga", "As", "Al", "Al", "Al", "Al", "As", "As", "As", "As", "Ga", "As", "Ga", "As", "Ga", "As", "Ga", "As", "Al", "Al", "Al", "Al", "As", "As", "As", "As", "Ga", "As", "Ga", "As", "Ga", "As", "Ga", "As", "Al", "Al", "Al", "Al", "As", "As", "As", "As", "Ga", "As", "Ga", "As", "Ga", "As", "Ga", "As", "As", "As", "As", "As", "Al", "Al", "Al", "Al", "Ga", "Ga", "Ga", "Ga", "As", "As", "As", "As", "As", "As", "Al", "Al", "As", "As", "Al", "Al", "Al", "Al", "Al", "Al", "Al", "Al", "Al", "Al", "Al", "Al", "Al", "Al", "Ta", "Ta", "Ta", "Ta", "Ta", "Ta", "Al", "Al", "Al", "Al", "Al", "Al", "Al", "Al", "Al", "Al", "Al", "Al", "Al", "Al", "Al", "Al", "Al", "Al", "Ta", "Ta", "Ta", "Ta", "Ta", "Ta", "Al", "Al", "Al", "Al", "Al", "Al", "Al", "Al", "Al", "Al", "Al", "Al", "Al", "Al", "Al", "Al", "Al", "Al"], "cartesian_positions_angstrom": [[2.94, 1.502, -16.491], [6.954, 1.502, -16.491], [2.865, 5.26, -16.418], [6.879, 5.26, -16.418], [2.91, 9.05, -16.398], [6.925, 9.05, -16.398], [0.827, 7.136, -16.422], [4.841, 7.136, -16.422], [0.892, 3.381, -16.454], [4.907, 3.381, -16.454], [4.974, 10.967, -16.394], [0.959, 10.967, -16.394], [6.946, 3.361, -14.504], [2.932, 3.361, -14.504], [4.963, 9.045, -14.48], [0.948, 9.045, -14.48], [6.801, 7.102, -14.334], [2.786, 7.102, -14.334], [0.873, 5.225, -14.317], [4.888, 5.225, -14.318], [0.979, 1.545, -14.327], [4.994, 1.545, -14.327], [7.069, 10.981, -14.331], [3.054, 10.981, -14.331], [2.151, 8.343, -12.092], [6.166, 8.343, -12.092], [8.075, 4.252, -12.033], [4.061, 4.252, -12.033], [1.976, 2.725, -12.062], [5.991, 2.725, -12.062], [8.02, 9.925, -12.101], [4.005, 9.925, -12.101], [6.001, 7.078, -10.009], [1.987, 7.078, -10.009], [2.136, 1.378, -10.033], [6.151, 1.378, -10.033], [8.016, 5.672, -10.024], [4.001, 5.672, -10.024], [4.152, 11.31, -10.031], [0.137, 11.31, -10.031], [6.047, 8.501, -8.021], [2.033, 8.501, -8.021], [2.033, 2.827, -8.036], [6.047, 2.827, -8.036], [4.032, 4.238, -8.03], [8.046, 4.238, -8.03], [4.046, 9.903, -8.024], [8.06, 9.903, -8.024], [8.029, 0.0, -6.022], [6.022, 7.089, -6.022], [8.029, 5.667, -6.022], [6.022, 1.422, -6.022], [4.015, 0.0, -6.022], [2.007, 7.089, -6.022], [4.015, 5.667, -6.022], [2.007, 1.422, -6.022], [6.022, 8.5, -4.015], [6.022, 2.833, -4.015], [2.007, 8.5, -4.015], [2.007, 2.833, -4.015], [8.029, 9.911, -4.015], [8.029, 4.245, -4.015], [4.015, 9.911, -4.015], [4.015, 4.245, -4.015], [8.029, 0.0, -2.007], [6.022, 7.089, -2.007], [8.029, 5.667, -2.007], [6.022, 1.422, -2.007], [4.015, 0.0, -2.007], [2.007, 7.089, -2.007], [4.015, 5.667, -2.007], [2.007, 1.422, -2.007], [6.022, 8.5, 0.0], [6.022, 2.833, 0.0], [2.007, 8.5, 0.0], [2.007, 2.833, 0.0], [8.029, 9.911, 0.0], [8.029, 4.245, 0.0], [4.015, 9.911, 0.0], [4.015, 4.245, 0.0], [8.029, 0.0, 2.007], [6.022, 7.089, 2.007], [8.029, 5.667, 2.007], [6.022, 1.422, 2.007], [4.015, 0.0, 2.007], [2.007, 7.089, 2.007], [4.015, 5.667, 2.007], [2.007, 1.422, 2.007], [6.022, 8.5, 4.015], [6.022, 2.833, 4.015], [2.007, 8.5, 4.015], [2.007, 2.833, 4.015], [8.029, 9.911, 4.015], [8.029, 4.245, 4.015], [4.015, 9.911, 4.015], [4.015, 4.245, 4.015], [8.029, 0.0, 6.022], [6.022, 7.089, 6.022], [8.029, 5.667, 6.022], [6.022, 1.422, 6.022], [4.015, 0.0, 6.022], [2.007, 7.089, 6.022], [4.015, 5.667, 6.022], [2.007, 1.422, 6.022], [4.044, 4.232, 8.02], [8.059, 4.232, 8.02], [8.043, 9.904, 8.028], [4.028, 9.904, 8.028], [6.044, 8.495, 8.032], [2.029, 8.495, 8.032], [2.031, 2.831, 8.021], [6.046, 2.831, 8.021], [0.128, 5.642, 10.021], [4.142, 5.642, 10.021], [8.014, 11.334, 10.023], [4.0, 11.334, 10.023], [6.144, 7.042, 10.019], [2.129, 7.042, 10.019], [1.984, 1.406, 10.009], [5.999, 1.406, 10.009], [-0.007, 4.252, 12.085], [4.008, 4.252, 12.085], [5.993, 8.375, 12.052], [1.978, 8.375, 12.052], [4.067, 9.906, 12.028], [8.081, 9.906, 12.028], [6.167, 2.674, 12.087], [2.153, 2.674, 12.087], [7.09, 5.277, 14.315], [3.076, 5.277, 14.315], [1.004, 7.174, 14.308], [5.019, 7.174, 14.308], [0.899, 10.859, 14.31], [4.914, 10.859, 14.31], [2.808, 1.403, 14.321], [6.823, 1.403, 14.321], [0.964, 3.334, 14.469], [4.978, 3.334, 14.469], [6.973, 8.986, 14.487], [2.958, 8.986, 14.487], [0.988, 5.26, 16.375], [5.002, 5.26, 16.375], [0.921, 9.004, 16.437], [4.936, 9.005, 16.437], [0.855, 1.427, 16.412], [4.87, 1.427, 16.412], [6.95, 3.341, 16.383], [2.936, 3.341, 16.383], [6.909, 10.886, 16.403], [2.894, 10.886, 16.403], [2.967, 7.128, 16.472], [6.982, 7.128, 16.472], [4.932, 10.886, 18.543], [4.954, 7.112, 18.547], [4.946, 3.334, 18.522], [0.918, 10.886, 18.543], [0.94, 7.112, 18.547], [0.931, 3.334, 18.522], [6.939, 1.453, 18.552], [6.954, 9.0, 18.566], [6.963, 5.215, 18.551], [2.925, 1.453, 18.552], [2.94, 9.0, 18.566], [2.948, 5.215, 18.551], [2.933, 3.338, 20.658], [2.935, 10.885, 20.659], [2.941, 7.101, 20.674], [6.948, 3.338, 20.658], [6.95, 10.885, 20.659], [6.956, 7.101, 20.674], [4.942, 1.445, 20.655], [4.947, 8.991, 20.667], [4.946, 5.216, 20.665], [0.928, 1.445, 20.655], [0.932, 8.991, 20.667], [0.932, 5.216, 20.665], [2.945, 1.445, 22.76], [2.955, 8.988, 22.774], [2.932, 5.228, 22.778], [6.96, 1.445, 22.76], [6.97, 8.988, 22.774], [6.947, 5.228, 22.778], [4.94, 3.331, 22.786], [4.962, 10.89, 22.778], [4.953, 7.102, 22.805], [0.925, 3.331, 22.786], [0.947, 10.89, 22.778], [0.938, 7.102, 22.805]]}}, {"contact_face": "(110)", "contact_strains_percent": [4.5, -5.6], "area_angstrom2": 45.5, "formula": "Al46As30Ga12Ta10", "electron_barrier_eV": 0.61, "hole_barrier_eV": 1.13, "interface_energy_J_per_m2": 1.04, "k_mesh": [6, 4, 1], "largest_force_eV_per_angstrom": 0.054, "relaxation_settled": true, "thickest_mixed_layer_angstrom": 0.0, "contact_atoms": 42, "contact_atoms_over_3.6_angstrom_from_the_semiconductors": 30, "structure_from_the_learned_potential": {"lattice_angstrom": [[0.0, 5.667, 0.0], [-8.029, 0.0, 0.0], [-0.019, -1.639, 43.024]], "species": ["Ta", "Al", "Al", "Ta", "Al", "Al", "Al", "Al", "Al", "Al", "As", "As", "As", "As", "Al", "Al", "As", "As", "Ga", "Ga", "Al", "Al", "As", "As", "Ga", "As", "Ga", "As", "Al", "Al", "As", "As", "Ga", "As", "Ga", "As", "Al", "Al", "As", "As", "Ga", "As", "Ga", "As", "Al", "Al", "As", "As", "Ga", "As", "Ga", "As", "As", "As", "Al", "Al", "Ga", "Ga", "As", "As", "Al", "Al", "As", "As", "As", "As", "Al", "Al", "Ta", "Ta", "Al", "Al", "Al", "Al", "Ta", "Ta", "Al", "Al", "Al", "Al", "Al", "Al", "Ta", "Ta", "Al", "Al", "Al", "Al", "Al", "Al", "Ta", "Ta", "Al", "Al", "Al", "Al", "Al", "Al"], "cartesian_positions_angstrom": [[0.002, 1.496, -17.496], [-4.011, 1.572, -17.313], [0.0, 4.298, -17.29], [-4.013, 4.411, -17.232], [-1.933, 5.78, -16.145], [-6.09, 5.776, -16.145], [-1.958, 2.93, -15.98], [-6.07, 2.931, -15.978], [-4.01, 5.386, -14.377], [0.007, 5.757, -14.146], [-2.109, 1.441, -13.935], [-5.905, 1.442, -13.933], [0.005, 4.251, -12.142], [-4.01, 4.267, -12.131], [-2.021, 2.87, -11.945], [-5.998, 2.871, -11.943], [-1.992, 1.411, -10.007], [-6.026, 1.411, -10.007], [0.005, 5.647, -10.068], [-4.01, 5.679, -10.072], [-2.008, 2.84, -8.01], [-6.019, 2.84, -8.01], [-4.013, 4.25, -8.059], [0.001, 4.241, -8.046], [-4.015, 0.0, -6.022], [-6.022, 1.422, -6.022], [0.0, 0.0, -6.022], [-2.007, 1.422, -6.022], [-6.022, 2.833, -4.015], [-2.007, 2.833, -4.015], [-4.015, 4.245, -4.015], [0.0, 4.245, -4.015], [-4.015, 0.0, -2.007], [-6.022, 1.422, -2.007], [0.0, 0.0, -2.007], [-2.007, 1.422, -2.007], [-6.022, 2.833, 0.0], [-2.007, 2.833, 0.0], [-4.015, 4.245, 0.0], [0.0, 4.245, 0.0], [-4.015, 0.0, 2.007], [-6.022, 1.422, 2.007], [0.0, 0.0, 2.007], [-2.007, 1.422, 2.007], [-6.022, 2.833, 4.015], [-2.007, 2.833, 4.015], [-4.015, 4.245, 4.015], [0.0, 4.245, 4.015], [-4.015, 0.0, 6.022], [-6.022, 1.422, 6.022], [0.0, 0.0, 6.022], [-2.007, 1.422, 6.022], [-4.018, 4.242, 8.065], [-0.003, 4.252, 8.072], [-2.005, 2.839, 8.002], [-6.032, 2.839, 8.003], [-4.019, 5.699, 10.055], [-0.004, 5.661, 10.106], [-2.002, 1.426, 10.009], [-6.035, 1.426, 10.01], [-6.046, 2.941, 11.921], [-1.994, 2.94, 11.921], [-4.02, 4.273, 12.198], [-8.035, 4.338, 12.258], [-2.013, 1.214, 13.658], [-6.045, 1.218, 13.66], [-4.032, 5.429, 14.53], [-0.02, 2.763, 14.674], [-0.016, 5.559, 14.761], [-4.031, 2.619, 14.782], [-2.034, 4.119, 16.075], [-6.028, 4.117, 16.077], [-2.018, 1.298, 16.2], [-6.041, 1.301, 16.201], [-4.032, 5.535, 17.451], [-0.018, 2.705, 17.477], [-4.024, 2.705, 17.458], [-0.009, 5.526, 17.465], [-6.032, 4.124, 18.806], [-2.026, 1.284, 18.857], [-6.035, 1.284, 18.859], [-2.028, 4.123, 18.806], [-0.017, 5.531, 20.169], [-4.032, 2.705, 20.181], [-4.025, 5.532, 20.181], [-0.01, 2.702, 20.188], [-6.036, 1.293, 21.558], [-2.025, 4.113, 21.536], [-6.037, 4.113, 21.538], [-2.026, 1.293, 21.558], [-0.018, 2.692, 22.903], [-4.033, 5.546, 22.894], [-4.027, 2.707, 22.952], [-0.01, 5.526, 22.88], [-6.033, 4.116, 24.235], [-2.03, 1.294, 24.276], [-6.032, 1.294, 24.278], [-2.029, 4.118, 24.235]]}, "structure_relaxed_in_r2scan": {"lattice_angstrom": [[0.0, 5.667, 0.0], [-8.029, 0.0, 0.0], [-0.017, -1.5, 43.006]], "species": ["Ta", "Al", "Al", "Ta", "Al", "Al", "Al", "Al", "Al", "Al", "As", "As", "As", "As", "Al", "Al", "As", "As", "Ga", "Ga", "Al", "Al", "As", "As", "Ga", "As", "Ga", "As", "Al", "Al", "As", "As", "Ga", "As", "Ga", "As", "Al", "Al", "As", "As", "Ga", "As", "Ga", "As", "Al", "Al", "As", "As", "Ga", "As", "Ga", "As", "As", "As", "Al", "Al", "Ga", "Ga", "As", "As", "Al", "Al", "As", "As", "As", "As", "Al", "Al", "Ta", "Ta", "Al", "Al", "Al", "Al", "Ta", "Ta", "Al", "Al", "Al", "Al", "Al", "Al", "Ta", "Ta", "Al", "Al", "Al", "Al", "Al", "Al", "Ta", "Ta", "Al", "Al", "Al", "Al", "Al", "Al"], "cartesian_positions_angstrom": [[0.002, 1.324, -17.365], [-4.012, 1.442, -17.29], [0.002, 4.13, -17.196], [-4.012, 4.276, -17.248], [-1.958, 5.608, -16.137], [-6.066, 5.608, -16.137], [-2.007, 2.809, -15.98], [-6.018, 2.809, -15.98], [-4.011, 5.433, -14.354], [0.004, 5.918, -14.179], [-2.121, 1.472, -13.887], [-5.901, 1.473, -13.887], [0.003, 4.298, -12.203], [-4.012, 4.319, -12.106], [-2.027, 2.918, -11.931], [-5.996, 2.918, -11.931], [-1.985, 1.446, -9.995], [-6.039, 1.446, -9.995], [0.003, 5.668, -10.114], [-4.012, 5.734, -10.08], [-2.003, 2.86, -8.006], [-6.024, 2.86, -8.005], [-4.013, 4.276, -8.065], [0.002, 4.272, -8.058], [-4.015, 0.0, -6.022], [-6.022, 1.422, -6.022], [0.0, 0.0, -6.022], [-2.007, 1.422, -6.022], [-6.022, 2.833, -4.015], [-2.007, 2.833, -4.015], [-4.015, 4.245, -4.015], [0.0, 4.245, -4.015], [-4.015, 0.0, -2.007], [-6.022, 1.422, -2.007], [0.0, 0.0, -2.007], [-2.007, 1.422, -2.007], [-6.022, 2.833, 0.0], [-2.007, 2.833, 0.0], [-4.015, 4.245, 0.0], [0.0, 4.245, 0.0], [-4.015, 0.0, 2.007], [-6.022, 1.422, 2.007], [0.0, 0.0, 2.007], [-2.007, 1.422, 2.007], [-6.022, 2.833, 4.015], [-2.007, 2.833, 4.015], [-4.015, 4.245, 4.015], [0.0, 4.245, 4.015], [-4.015, 0.0, 6.022], [-6.022, 1.422, 6.022], [0.0, 0.0, 6.022], [-2.007, 1.422, 6.022], [-4.018, 4.259, 8.059], [-0.003, 4.262, 8.063], [-2.009, 2.848, 8.0], [-6.027, 2.848, 8.0], [-4.02, 5.704, 10.075], [-0.006, 5.665, 10.116], [-2.004, 1.434, 9.988], [-6.036, 1.433, 9.988], [-6.052, 2.926, 11.923], [-1.995, 2.926, 11.923], [-4.024, 4.28, 12.199], [-8.039, 4.349, 12.272], [-2.027, 1.231, 13.662], [-6.028, 1.231, 13.663], [-4.029, 5.423, 14.55], [-0.015, 2.758, 14.738], [-0.012, 5.556, 14.749], [-4.027, 2.598, 14.802], [-2.025, 4.121, 16.09], [-6.031, 4.12, 16.09], [-2.005, 1.299, 16.221], [-6.051, 1.3, 16.221], [-4.028, 5.548, 17.449], [-0.014, 2.693, 17.505], [-4.027, 2.712, 17.474], [-0.012, 5.526, 17.48], [-6.031, 4.125, 18.842], [-2.027, 1.274, 18.887], [-6.029, 1.274, 18.887], [-2.025, 4.125, 18.842], [-0.014, 5.525, 20.218], [-4.029, 2.709, 20.22], [-4.028, 5.536, 20.204], [-0.013, 2.695, 20.229], [-6.036, 1.289, 21.594], [-2.021, 4.108, 21.574], [-6.037, 4.108, 21.574], [-2.021, 1.289, 21.594], [-0.014, 2.677, 22.958], [-4.029, 5.541, 22.943], [-4.028, 2.704, 22.968], [-0.013, 5.517, 22.953], [-6.025, 4.101, 24.273], [-2.033, 1.293, 24.316], [-6.026, 1.293, 24.317], [-2.033, 4.102, 24.273]]}}], "notes_on_the_results": {"notes": ["the chemical potentials given are in the middle of the range that the two crystals allow; the search could add or remove atoms at those, as if from a reservoir, and the interface energy includes what that gained; had the two crystals been their only source, with pure elements left over, the same cells would give about 1.7 J/m², or less if those elements reacted in turn"]}, "run_times": ["structure search with the learned potential PET-MAD, 4 runs (98 to 188 atoms): 787 to 1,059 s each on 16 vCPUs (AMD EPYC).", "r²SCAN relaxation in our DFT code, 3 runs (98 to 188 atoms): 165 to 396 s each on 16 vCPUs (AMD EPYC, Intel Xeon).", "r²SCAN single point in our DFT code (188 atoms): 364 s on 60 vCPUs (AMD EPYC).", "r²SCAN single point in our DFT code, 2 runs (98 to 188 atoms): 102 to 132 s each on 16 vCPUs (AMD EPYC)."]}